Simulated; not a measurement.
{"formula": "ScZn2", "space_group": "P-62m", "property": "plasma frequency and Fermi velocity", "method": {"name": "r²SCAN", "program": "The DFT code and BoltzTraP2 26.3.1", "known_error": "In our tests on 28 metals, its plasma frequencies missed the measured ones by 13% in the median and were mostly too high, most of all in the magnets Fe and FeSn, at 1.7 and 2.6 times the measured."}, "notes": ["BoltzTraP2 interpolated the bands from 140 irreducible k-points. The sums over the Fermi surface are at 300 K, without spin–orbit coupling. The plasma frequency is Drude's, unscreened. All electrons are taken to have one mean free path λ, which isn't calculated. Correlations that make electrons heavier are left out."], "values": {"plasma_frequency_eV": 3.85, "rms_fermi_velocity_1e5_m_per_s": 4.96, "resistivity_times_mean_free_path_1e-16_ohm_m2": 16.9, "lowest_plasma_frequency_eV": 2.67, "highest_plasma_frequency_eV": 5.51, "resistivity_times_mean_free_path_along_best_axis_1e-16_ohm_m2": 8.39, "resistivity_times_mean_free_path_along_worst_axis_1e-16_ohm_m2": 34.5}, "structure": {"cell": {"a": 7.023, "c": 3.577}, "sites": [["Sc", "3f", 0.4068, 0, 0], ["Zn", "1a", 0, 0, 0], ["Zn", "2d", "1/3", "2/3", 0.5], ["Zn", "3g", 0.7377, 0, 0.5]], "relaxed_in": "r²SCAN", "starting_structure": "a calculated one from the Alexandria database"}, "ground_state": {"method": "r²SCAN", "program": "dft", "energy_above_hull_meV_per_atom": 19, "magnetic_order": "none"}, "notes_on_the_results": {"notes": ["The plasma frequency is 2.67 eV in the ab plane and 5.51 along c, with a root mean square of 3.85. On their own k-mesh, these sums have 0.39 states per eV and atom at the Fermi level.", "The resistivity times λ is 34.5 × 10⁻¹⁶ Ω m² in the ab plane and 8.39 along c, with a harmonic mean of 16.9.", "The remaining notes are on the crystal's structure and ground state.", "The crystal lies 19 meV per atom above another structure of this formula, one built by analogy with a form of LuZn₂, in space group P6/mmm."]}, "run_times": {"this_property": ["r²SCAN single point with band energies (9 atoms, 396 k-points, bands at 56 k-points): 9 s on 4 vCPUs (AMD EPYC).", "r²SCAN single point with band energies, 2 runs (9 atoms, 396 k-points): 5 s (bands at 140 k-points) and 9 s (bands at 320 k-points) on 16 vCPUs (AMD EPYC).", "BoltzTraP2, band interpolation and Boltzmann transport, 2 runs (9 atoms, 6 bands): 5 s (56 irreducible k-points) and 6 s (140 irreducible k-points) on 4 vCPUs (AMD EPYC).", "Together these used 5.1 vCPU-minutes."]}}